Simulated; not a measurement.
{"formula": "ZrSiO4", "space_group": "I4_1/a", "property": "point defect", "of": {"defect": "Zr on Si's site"}, "method": {"name": "HSE06 supercell at one k-point, with the atoms held where r²SCAN left them after a search in PBEsol, and corrected for its size", "program": "VASP 6.6.1, with our DFT code for the band gap and the permittivities, and pydefect 0.10.1 for the correction", "known_error": "This sort of defect wasn't checked systematically, but donors' levels deeper than 0.1 eV were 0.3 eV from measured ones on average, and anion vacancies' 0.5 eV; it binds localised holes less deeply than our study in r²SCAN, by up to 2 eV in the widest gaps."}, "notes": ["Charges from +2 to −2 were calculated, in a supercell of 96 atoms whose images lie 9.5 Å apart. There, at one mean-value k-point, away from Γ, VASP relaxed twelve defect structures with PBEsol, and then, with r²SCAN, the best at each charge that the defect held. A relaxation stops, often at its first step in the second functional, once it is predicted to gain under 4 meV more in the first or 8 meV in the second, and that gain is counted. One that runs out of steps may have up to 50 meV left. The size correction (after Kumagai and Oba) uses a static permittivity of 13.6 to 15.6 by axis.", "An electron that might trap itself beside it wasn't sought.", "The remaining notes are on the crystal's structure and ground state.", "The measured crystal that matches it was made under high pressure, and may be only metastable at normal pressure.", "A real form can lie above another if it is made at high pressure or temperature. DFT can also misrank two forms, as r²SCAN puts rutile above anatase, and hcp Co above bcc.", "The gap in r²SCAN is typically 20 to 30% too narrow, by our tests."], "caution": "Some of these results are doubtful; see the notes after them.", "structure": {"origin_choice": 2, "cell": {"a": 4.739, "c": 10.534}, "sites": [["Zr", "4a", 0, 0.25, 0.125], ["Si", "4b", 0, 0.25, 0.625], ["O", "16f", 0.1569, 0.0087, 0.2977]], "relaxed_in": "r²SCAN", "starting_structure": "a measured one from the Crystallography Open Database"}, "values": {"stable_charges": null, "transition_levels": null}, "ground_state": {"method": "r²SCAN", "program": "our DFT code", "energy_above_hull_meV_per_atom": 69, "magnetic_order": "none"}, "notes_on_the_results": {"notes": ["VASP then ran HSE06 on five of the defect's structures and on the perfect cell, with the atoms held. Those are the states that were stable in r²SCAN or might become so, and the hybrid hasn't tested any other charge. The valence-band top is the perfect cell's highest level, moved by r²SCAN's step from its k-point to the true top, and the gap of 6.0 eV is HSE06's by our DFT code.", "Its levels in HSE06 aren't settled, since not every run finished soundly.", "Counting from the valence-band top, the study from r²SCAN's energies, in the same gap, has (+1/0) at 0.71 eV. That study's energy at a charge of +1 isn't plain r²SCAN's, whose self-interaction tends to spread a carrier. The trapped hole's energy is taken from its orbital, as calculated in the same structure without that carrier.", "These further numbers aren't settled. By HSE06's own states, at +2, +1 and 0, (+1/0) lies 0.36 eV above the valence-band top.", "The remaining notes are on the crystal's structure and ground state.", "The crystal lies 69 meV per atom above another structure of this formula, a measured one (COD 9005518) in space group I4_1/amd."]}, "run_times": {"this_property": ["Our DFT code, r²SCAN single point (12 atoms, 75 k-points): 5 s on 4 vCPUs (AMD EPYC).", "Our DFT code, HSE06 single point with band energies (12 atoms, 4×4×4 k-mesh, bands at 2 k-points): 21 s on 16 vCPUs (AMD EPYC).", "Our DFT code, r²SCAN single point with band energies (12 atoms, 147 k-points, bands at 4 k-points): 6 s on 4 vCPUs (AMD EPYC).", "Our DFT code, r²SCAN DFPT Γ-point phonons, permittivity and Born charges with their ground state (12 atoms, 75 k-points, further k-points of its own for the field's response): 12 s on 16 vCPUs (AMD EPYC).", "pydefect, finite-size charge corrections, 22 runs: 2 to 8 s each on 4 vCPUs (AMD EPYC), summing to 78 s.", "Its runs, timed or not, include those on the perfect crystal, and the semilocal search for the defect's structures."]}}